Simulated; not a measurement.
{"formula": "C7H10N2O", "space_group": "Pca2_1", "property": "refractive index and optical absorption", "method": {"name": "r²SCAN+rVV10 by independent particles, moved to HSE06's gap, without excitons, local fields, phonons or spin–orbit coupling", "program": "dft", "known_error": "In our tests on three crystals of molecules or rare-gas atoms the refractive index was 6 to 9% too high, partly because their relaxed cells are denser than the measured ones."}, "notes": ["Local fields, which are strong in a molecule or a molecular ion, would lower the index most along its bonds, and can halve the birefringence, though they hardly changed a carbonate's.", "The onsets rest on HSE06's gap, which is too narrow in such crystals, and leave out excitons, which lower a real edge and so take back much of that error, or reverse it. In our two tests, that gap lay 0.3 and 0.4 eV above the measured edge of absorption.", "Coordinates of k are in the reciprocal axes of the conventional cell.", "The remaining notes are on the crystal's structure and ground state.", "In a crystal of molecules, the gap in r²SCAN+rVV10 was typically 35 to 45% narrower than by G₀W₀ in our tests."], "values": {"refractive_index_at_long_wavelengths": 1.75, "electronic_permittivity": 3.06, "refractive_index_at_589_nm": 1.79, "refractive_index_at_589_nm_by_polarisation": {"along a": 1.73, "along b": 1.95, "along c": 1.69}, "birefringence_at_long_wavelengths": 0.223, "birefringence_at_589_nm": 0.26, "abbe_number": 22, "onset_of_direct_absorption_at_1_per_μm_eV": 4.03, "onset_above_band_gap_eV": 0.07, "onset_of_direct_absorption_at_10_per_μm_eV": 4.25, "direct_absorption_at_589_nm_per_μm": 0, "efficiency_of_an_ideal_solar_cell_0.5_μm_thick_by_direct_absorption_percent": 0.0}, "structure": {"cell": {"a": 8.688, "b": 8.95, "c": 8.445}, "sites": [["C", "4a", -0.0024, 0.114, 0], ["C", "4a", 0.0591, 0.5679, 0.0982], ["C", "4a", 0.0865, 0.0354, 0.8933], ["C", "4a", 0.1283, 0.3346, 0.9565], ["C", "4a", 0.1447, 0.7102, 0.1408], ["C", "4a", 0.2045, 0.1129, 0.8156], ["C", "4a", 0.2257, 0.2622, 0.8461], ["H", "4a", 0.0544, 0.4037, 0.5492], ["H", "4a", 0.0375, 0.5029, 0.2056], ["H", "4a", 0.0953, 0.9409, 0.5632], ["H", "4a", 0.0649, 0.9184, 0.87], ["H", "4a", 0.0676, 0.7838, 0.2066], ["H", "4a", 0.1315, 0.6859, 0.6643], ["H", "4a", 0.1786, 0.7675, 0.0317], ["H", "4a", 0.206, 0.5419, 0.9037], ["H", "4a", 0.1845, 0.3252, 0.2874], ["H", "4a", 0.221, 0.0562, 0.2317], ["O", "4a", 0.2228, 0.6823, 0.735], ["N", "4a", 0.016, 0.2599, 0.0328], ["N", "4a", 0.1511, 0.4811, 0.9889]], "relaxed_in": "r²SCAN+rVV10", "starting_structure": "a measured one from the Crystallography Open Database"}, "ground_state": {"method": "r²SCAN+rVV10", "program": "dft", "energy_above_hull_meV_per_atom": 163, "magnetic_order": "none"}, "notes_on_the_results": {"notes": ["Every transition is moved up by 0.83 eV, which makes the least direct gap 3.96 eV, as in HSE06. That is also its band gap.", "The transition across r²SCAN+rVV10's least direct gap, at the zone-boundary point k = (0, 0.5, 0), is weak: its Kane energy 2|p|²/m is 0.11 eV, as a mean over polarisations (0.00 along a, 0.00 along b and 0.32 along c). The first transition at that point whose mean Kane energy is 1 eV or more lies 1.06 eV higher.", "Some polarisation reaches 1 per μm at 3.97 eV, and at 4.15 eV all of them do, a spread of 0.18 eV. By axis, it is first reached at 4.04 eV along a, 4.15 eV along b and 3.97 eV along c.", "Up to 11 eV, the mean ε₂, smoothed by 0.1 eV, has peaks of 2.2 at 4.4 eV, 4.7 at 5.3 eV, 2.5 at 6.7 eV and 2.7 at 7.5 eV."]}, "run_times": {"this_property": ["HSE06 single point with band energies (80 atoms, 3×3×3 k-mesh, bands at 7 k-points): 45 s on 32 vCPUs (Intel Xeon).", "r²SCAN+rVV10 single point with independent-particle optics (80 atoms, 36 k-points, 18-point k-mesh for the optics, 281 bands, k·p interpolation between the k-points): 59 s on 16 vCPUs (Intel Xeon).", "r²SCAN+rVV10 single point with independent-particle optics (80 atoms, 36 k-points, 1 k-point for the optics, 106 empty bands): 38 s on 16 vCPUs (AMD EPYC).", "Together these used 50 vCPU-minutes."]}}